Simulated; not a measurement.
{"material": "Fd-3m MgAl₂O₄(100) on Fm-3m Au(100)", "what": "A dielectric film's permittivity, and the inverse capacitance of its ideal interface, calculated in r²SCAN+rVV10", "check_against_measurements": "The interface capacitance from this method failed its check against measurements, so it is only an ideal, abrupt interface's and shouldn't be taken for a real device's. On six measured capacitors it did worse than guessing, being about 60 m²/F too low for two of amorphous Al₂O₃, for which sapphire stood in, and from 7 too low to 9 too high for the others. The permittivities were far better than guessing, but also missed the bars that were set beforehand: the static one through a few crystals with soft modes, and the electronic one narrowly.", "cell": {"method": "Both lattices are from r²SCAN+rVV10 in VASP, and the electrode is strained to fit the film. This is the pair's smallest fit, whose faces needn't be those that would grow. The learned potential PET-MAD, with D3's dispersion, relaxed 32 placings and chose the endings and how the two lie. r²SCAN+rVV10 in our DFT code then relaxed the stack to 0.01 eV/Å, within any symmetry that it nearly had, and with the electrode's last 3 Å held where that potential left it. The DFT runs have no spin. It wasn't searched for unstable modes, and nothing tests whether the two would react.", "film": {"bulk_lattice_lengths_A": [8.062, 8.062, 8.062], "atoms": 77, "thickness_between_outer_atoms_A": 22.7, "plane_at_the_interface_before_relaxing": "2 O and 1 Al"}, "electrode": {"bulk_lattice_lengths_A": [4.112, 4.112, 4.112], "atoms": 20, "thickness_between_outer_atoms_A": 8.6, "plane_at_the_interface_before_relaxing": "4 Au", "strain_in_the_plane": "−2.0% and −2.0%"}, "shortest_distance_across": "2.22 Å, from the electrode's Au to the film's O"}, "definitions": "The permittivity is along the film's normal. For a film of thickness t, 1/C per area is t/(ε ε₀) plus this one interface's inverse capacitance, and a capacitor's other interface adds its own. t counts from where the film would begin if all its atoms had the density of its middle, and each Å by which that plane is moved into the film adds 11.29/ε m²/F. A negative value only means that the film acts thinner than t. The added oxide thickness is the same quantity in Å of SiO₂. The electrode's imperfect screening is included. A small part of that, the Fermi level's rise within its bands, was worked out from its levels outside the program. Here t counts from 2.07 Å above the electrode's highest atom. Our DFT code's own output counts t from the input's dielectric_boundary, midway between the two sides, and lacks that small part, so it prints another value.", "with_relaxed_ions": {"method": "r²SCAN+rVV10, on 5×5 k-points with 0.15 eV of Gaussian smearing. A charged sheet over the film draws in 3×10¹² electrons per cm², and the values come from a straight line through the potential's change in the film. The ions relax in its field, at 0 K, with the film free along its normal and in shear but clamped in its plane. Constant forces cancel those that the first relaxation left.", "program": "Our DFT code (PAW, 500 eV)", "known_error": "The permittivity was a median of 4% from measurements at room temperature, on 39 crystals, but four of the five measured above 30 came out 18 to 110% too high. The inverse capacitance failed its check, and in trials on about 40 stacks a thicker film, a tighter relaxation or an electrode's finer k-mesh moved it by up to 0.8 m²/F, but for one that then fell into another structure.", "warnings": ["Some of these results are doubtful; see the notes after them."], "errors_from_the_lines_bend_and_any_leak_alone": {"permittivity": 0.1, "inverse_capacitance_m2_per_F": 0.3}, "static_permittivity": 7.97, "inverse_interface_capacitance_m2_per_F": -1.5, "added_oxide_thickness_A": -0.5, "notes_on_the_results": {"warnings": ["The gate stack's results may be inaccurate because the permittivity varies by 1.6% near the middle of the film. Use a thicker film of one material."]}}, "with_frozen_ions": {"method": "r²SCAN+rVV10, on 5×5 k-points with 0.15 eV of Gaussian smearing. A charged sheet over the film draws in 3×10¹² electrons per cm², and the values come from a straight line through the potential's change in the film. The ions are frozen.", "program": "Our DFT code (PAW, 500 eV)", "known_error": "The permittivity was 5% too high on average, against 36 measured crystals. This inverse capacitance wasn't compared with measurements. A k-mesh twice as fine moved it by up to 0.3 m²/F on ten electrodes. VASP repeated it within 0.5 on five of the six stacks that had a value in both codes.", "errors_from_the_lines_bend_and_any_leak_alone": {"permittivity": 0.005, "inverse_capacitance_m2_per_F": 0.09}, "electronic_permittivity": 2.94, "inverse_interface_capacitance_m2_per_F": 1.2, "added_oxide_thickness_A": 0.4}, "bulk_crystal": {"method": "The dielectric response of the film's bulk crystal in r²SCAN+rVV10, along the film's normal, at 0 K and in a fixed cell", "program": "our DFT code", "known_error": "Against measurements, the electronic value was 5% too high on average (41 crystals). The static one was a median of 5% off (43), but up to 60% too high where a mode is soft, and over three times too high in rutile.", "pressure_at_this_lattice_GPa": 0.7, "static_permittivity": 7.88, "electronic_permittivity": 2.94}, "structure": {"about": "As relaxed above. The first 77 atoms are the film's.", "cell_in_the_plane_A": [[5.7, 0.0], [0.0, 5.7]], "symbols": "O Al O Mg O O Al Al O O Mg O O Al Al O O Mg O O Al Al O O Mg O O Al Al O O Mg O O Al Al O O Mg O O Al Al O O Mg O O Al Al O O Mg O O Al Al O O Mg O O Al Al O O Mg O O Al Al O O Mg O Al O Au Au Au Au Au Au Au Au Au Au Au Au Au Au Au Au Au Au Au Au", "positions_A": "4.16 0.34 39.26; 2.84 1.09 38.63; 1.27 1.72 38.70; 5.63 0.22 38.10; 2.80 3.93 37.01; 2.98 1.49 36.88; 1.36 2.73 36.97; 4.23 2.87 36.64; 5.60 1.55 36.63; 5.67 4.09 36.89; 2.89 5.52 35.85; 4.44 2.89 34.83; 1.27 2.82 34.96; 0.06 4.26 34.82; 5.72 1.39 34.79; 1.31 5.67 34.72; 4.45 5.65 34.69; 2.82 2.81 33.79; 0.04 1.24 32.90; 0.05 4.40 32.90; 4.31 -0.05 32.79; 1.46 -0.04 32.78; 2.88 4.39 32.67; 2.88 1.23 32.68; 0.02 2.82 31.78; 1.61 -0.04 30.87; 4.15 -0.04 30.88; 2.88 1.39 30.77; 2.88 4.24 30.77; 4.15 2.81 30.66; 1.60 2.81 30.66; 5.73 -0.04 29.76; 2.88 4.08 28.86; 2.88 1.54 28.86; 1.45 2.81 28.75; 4.30 2.81 28.75; 0.03 1.54 28.64; 5.73 4.08 28.64; 2.88 -0.04 27.74; 4.46 2.81 26.84; 1.30 2.81 26.84; 0.03 4.24 26.73; 0.03 1.39 26.73; 1.30 -0.04 26.62; 4.46 -0.04 26.62; 2.88 2.81 25.71; 5.73 1.23 24.82; 5.73 4.39 24.81; 4.30 -0.04 24.71; 1.45 -0.04 24.71; 2.87 4.39 24.60; 2.88 1.24 24.59; 5.73 2.81 23.69; 1.61 -0.04 22.80; 4.15 -0.04 22.80; 2.89 1.39 22.68; 2.88 4.25 22.68; 4.14 2.84 22.57; 1.61 2.82 22.57; 5.73 5.61 21.69; 2.88 4.10 20.75; 2.89 1.53 20.78; 1.46 2.80 20.69; 4.28 2.84 20.66; 5.67 1.53 20.64; 0.04 4.05 20.53; 2.97 -0.01 19.57; 4.46 2.76 18.63; 1.30 2.69 18.85; 0.10 4.16 18.56; 5.67 1.31 18.83; 1.31 0.05 18.49; 4.60 5.57 18.53; 2.72 2.78 17.48; 1.14 4.00 16.77; 1.60 5.67 16.67; 2.85 1.12 16.55; 3.37 1.04 6.00; 4.79 5.31 8.12; 3.37 1.04 10.26; 4.80 5.31 12.34; 3.46 1.06 14.42; 0.52 1.04 6.00; 1.94 5.31 8.12; 0.52 1.03 10.21; 1.93 5.30 12.35; 0.51 0.94 14.56; 3.37 3.89 6.00; 4.79 2.46 8.12; 3.36 3.88 10.21; 4.81 2.44 12.35; 3.37 3.91 14.42; 0.52 3.89 6.00; 1.94 2.46 8.12; 0.51 3.88 10.26; 1.94 2.44 12.35; 0.47 3.78 14.47"}, "run_times": ["structure search with the learned potential PET-MAD and D3 (97 atoms): 167 s on 16 vCPUs (Intel Xeon).", "r²SCAN+rVV10 relaxation of the stack in our DFT code (97 atoms): 326 s on 16 vCPUs (AMD EPYC).", "r²SCAN+rVV10 gating of the stack with frozen ions in our DFT code (97 atoms): 466 s on 16 vCPUs (AMD EPYC).", "r²SCAN+rVV10 gating of the stack with relaxed ions in our DFT code (97 atoms): 1,332 s on 32 vCPUs (AMD EPYC).", "r²SCAN+rVV10 dielectric response of the bulk crystal in our DFT code (14 atoms): 46 s on 16 vCPUs (AMD EPYC)."]}